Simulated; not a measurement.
{"material": "monolayer GaTe on PtTe₂", "family": "contacts to monolayer semiconductors", "design": {"channel": "GaTe", "contact": "PtTe2", "face": null}, "system": "monolayer GaTe on PtTe₂", "channel": "GaTe", "contact": "PtTe₂", "contact_structure": "1T", "contact_face": "(0001)", "method": "One unstrained sheet on a slab of the contact, relaxed in r²SCAN+rVV10 by our DFT code, with 0.1 eV of Gaussian smearing, from a structure that the learned potential PET-MAD had chosen and relaxed. The free sheet's HSE06 band edges, with spin–orbit shifts from r²SCAN in VASP, are placed by the electrostatic potential at the sheet's innermost atoms. The values are the cells' weighted mean.", "check_against_measurements": {"summary": "Against published spectra of 18 monolayers on clean conductors (such as those of Bruix et al.), hole barriers were 0.20 eV off (root mean square, and 0.64 at worst), and the change from one channel to another 0.13 eV off, while three monolayer transistors' electron barriers (Xing et al. and Liu et al.) were 0.16 to 0.63 eV under the calculated ones. The change from one contact to another is much less sure: in those spectra it was 0.23 eV off, no better than predicting no change (0.20), and in devices, mostly of thicker flakes that were calculated as one sheet, it was 0.34 eV off against 0.42, a gain that rests on one laboratory's series, with only 5 of 14 large calculated changes measured at half their size or more. One more measured contact gave no result, as its relaxation didn't settle. A later comparison, with one spectrum each of MoSSe, WSSe, PtTe₂, phosphorene, arsenene and PbI₂ (such as that of Sakano et al.), was worse: their hole barriers were 0.38 eV off (0.73 for phosphorene), and a change of channel 0.41 eV, against 0.73 for predicting none. Beyond those, only the dichalcogenides of Mo and W, PtSe₂, InSe and GaSe were compared. The other properties, the metallic compounds and most of the other contacts weren't.", "properties": {"electron barrier": {"bar": "missed, with an error of 0.23 eV in a change of contact in spectra, against 0.20 for predicting no change, though it met the bar in devices and, over all the spectra, for a change of channel", "least_change_taken_as_resolved": "0.45 eV"}, "hole barrier": {"bar": "missed, with an error of 0.23 eV in a change of contact in spectra, against 0.20 for predicting no change, though it met the bar in devices and, over all the spectra, for a change of channel", "least_change_taken_as_resolved": "0.45 eV"}}, "failed": {"a barrier's change between two contacts, against spectra": "an error in a change of 0.23 eV, against a bar of 0.40 and 0.20 for predicting no change, though it beat that against devices"}}, "limits": "This is an ideal, clean and static contact to an undoped sheet, unlike a metal that is evaporated straight onto one. The free sheet's edges are moved rigidly, which leaves out the contact's screening of the gap and the mixing of their states. Barriers read from transistors can be far lower. Only pure Fe, Co and Ni have spin, and no charge density wave is looked for, though a contact's free top layer can relax into one. The sheet can shift one thin slab's work function by up to about 0.3 eV.", "caution": "Some of these results are doubtful; see the notes after them.", "definitions": "The electron barrier is the sheet's conduction edge less the Fermi level, and the hole barrier the Fermi level less its valence edge. The spacing is between the two facing planes of atoms. The work of separation parts the two without letting either relax.", "free_sheet": {"structure": "GaSe type", "lattice_A": [4.064, 4.064], "ionisation_energy_eV": 5.626, "electron_affinity_eV": 3.504}, "values": {"electron_barrier_eV": 0.814, "hole_barrier_eV": 1.308, "work_function_of_slab_underside_eV": 4.408, "vacuum_level_change_on_adding_sheet_eV": -0.084, "rigid_work_of_separation_J_per_m2": 0.292, "spacing_between_outer_planes_A": 3.351}, "cells": [{"contact_thickness": "2 layers", "contact_strains": [0.0055, 0.0055], "area_A2": 14.3, "weight": 0.86, "values": {"electron_barrier_eV": 0.822, "hole_barrier_eV": 1.301, "work_function_of_slab_underside_eV": 4.412, "vacuum_level_change_on_adding_sheet_eV": -0.081, "rigid_work_of_separation_J_per_m2": 0.303, "spacing_between_outer_planes_A": 3.277}, "largest_force_eV_per_A": 0.002, "structure_from_learned_potential": {"cell_A": [[4.064, 0.0, 0.0], [-2.032, 3.519, 0.0], [0.0, 0.0, 30.462]], "symbols": ["Ga", "Ga", "Te", "Te", "Te", "Pt", "Te", "Te", "Pt", "Te"], "positions_A": [[0.052, 2.35, 22.191], [0.062, 2.346, 19.766], [0.053, 4.696, 23.462], [0.063, 4.692, 18.494], [0.013, 0.001, 15.254], [2.048, 1.173, 13.881], [0.015, 2.346, 12.53], [0.0, 0.0, 9.73], [2.032, 1.173, 8.373], [0.0, 2.346, 7.0]]}, "structure_after_dft": {"cell_A": [[4.064, 0.0, 0.0], [-2.032, 3.519, 0.0], [0.0, 0.0, 30.462]], "symbols": ["Ga", "Ga", "Te", "Te", "Te", "Pt", "Te", "Te", "Pt", "Te"], "positions_A": [[0.026, 2.346, 22.116], [0.025, 2.346, 19.688], [0.026, 4.693, 23.375], [0.024, 4.693, 18.427], [0.006, -0.0, 15.15], [2.038, 1.173, 13.777], [0.006, 2.346, 12.445], [0.0, 0.0, 9.915], [2.032, 1.173, 8.584], [0.0, 2.346, 7.21]]}}, {"contact_thickness": "2 layers", "contact_strains": [-0.0339, -0.0339], "area_A2": 171.63, "weight": 0.14, "values": {"electron_barrier_eV": 0.768, "hole_barrier_eV": 1.354, "work_function_of_slab_underside_eV": 4.382, "vacuum_level_change_on_adding_sheet_eV": -0.105, "rigid_work_of_separation_J_per_m2": 0.226, "spacing_between_outer_planes_A": 3.807}, "largest_force_eV_per_A": 0.02, "structure_from_learned_potential": {"cell_A": [[-0.0, 14.078, 0.0], [-12.192, -7.039, 0.0], [0.0, 0.0, 31.469]], "symbols": ["Ga", "Ga", "Te", "Te", "Ga", "Ga", "Te", "Te", "Ga", "Ga", "Te", "Te", "Ga", "Ga", "Te", "Te", "Ga", "Ga", "Te", "Te", "Ga", "Ga", "Te", "Te", "Ga", "Ga", "Te", "Te", "Ga", "Ga", "Te", "Te", "Ga", "Ga", "Te", "Te", "Ga", "Ga", "Te", "Te", "Ga", "Ga", "Te", "Te", "Ga", "Ga", "Te", "Te", "Te", "Te", "Te", "Te", "Te", "Te", "Te", "Te", "Te", "Te", "Te", "Te", "Te", "Pt", "Pt", "Pt", "Pt", "Pt", "Pt", "Pt", "Pt", "Pt", "Pt", "Pt", "Pt", "Pt", "Te", "Te", "Te", "Te", "Te", "Te", "Te", "Te", "Te", "Te", "Te", "Te", "Te", "Te", "Te", "Te", "Te", "Te", "Te", "Te", "Te", "Te", "Te", "Te", "Te", "Te", "Pt", "Pt", "Pt", "Pt", "Pt", "Pt", "Pt", "Pt", "Pt", "Pt", "Pt", "Pt", "Pt", "Te", "Te", "Te", "Te", "Te", "Te", "Te", "Te", "Te", "Te", "Te", "Te", "Te"], "positions_A": [[-16.798, 4.828, 23.187], [-16.802, 4.819, 20.76], [-16.802, 7.175, 24.459], [-16.794, 7.165, 19.491], [-12.728, 4.835, 23.219], [-12.727, 4.832, 20.798], [-12.73, 7.193, 24.466], [-12.744, 7.179, 19.532], [-14.772, 8.36, 23.202], [-14.78, 8.355, 20.779], [-14.759, 10.708, 24.468], [-14.774, 10.691, 19.486], [-16.793, 11.876, 23.194], [-16.793, 11.874, 20.768], [-16.796, 14.22, 24.47], [-16.777, 14.212, 19.482], [-10.699, 8.367, 23.192], [-10.701, 8.372, 20.767], [-10.692, 10.716, 24.45], [-10.71, 10.704, 19.461], [-12.734, 11.875, 23.18], [-12.734, 11.869, 20.752], [-12.717, 14.218, 24.46], [-12.713, 14.219, 19.488], [-14.758, 15.382, 23.2], [-14.751, 15.373, 20.775], [-14.768, 17.733, 24.466], [-14.745, 17.72, 19.524], [-6.628, 8.354, 23.182], [-6.624, 8.353, 20.754], [-6.644, 10.701, 24.449], [-6.627, 10.684, 19.458], [-8.664, 11.876, 23.156], [-8.663, 11.873, 20.723], [-8.656, 14.214, 24.446], [-8.65, 14.226, 19.453], [-10.687, 15.392, 23.182], [-10.677, 15.387, 20.756], [-10.685, 17.735, 24.464], [-10.684, 17.757, 19.525], [-6.631, 15.399, 23.176], [-6.633, 15.396, 20.747], [-6.627, 17.736, 24.467], [-6.63, 17.755, 19.484], [-8.654, 18.923, 23.202], [-8.651, 18.928, 20.778], [-8.664, 21.272, 24.462], [-8.67, 21.272, 19.498], [0.025, -0.023, 15.763], [-0.916, 3.772, 15.839], [-3.72, 1.094, 15.816], [-6.551, -1.603, 15.839], [-9.356, -4.357, 15.833], [-1.89, 7.594, 15.828], [-4.682, 4.869, 15.87], [-7.516, 2.161, 15.838], [-10.333, -0.549, 15.838], [-2.799, 11.4, 15.772], [-5.615, 8.676, 15.847], [-8.441, 5.925, 15.815], [-11.279, 3.244, 15.769], [-1.547, 1.625, 14.338], [-2.498, 5.405, 14.392], [-5.314, 2.715, 14.386], [-8.136, 0.0, 14.377], [-10.929, -2.724, 14.376], [-3.439, 9.211, 14.35], [-6.237, 6.495, 14.39], [-9.066, 3.778, 14.339], [-11.892, 1.065, 14.345], [-4.375, -1.06, 14.34], [-7.172, -3.783, 14.379], [-9.975, 7.568, 14.333], [-0.622, 11.91, 14.285], [-2.196, -0.524, 12.876], [-3.131, 3.255, 12.932], [-5.958, 0.564, 12.924], [-8.744, -2.169, 12.931], [-11.541, -4.874, 12.903], [-4.056, 7.027, 12.938], [-6.864, 4.338, 12.932], [-9.698, 1.603, 12.908], [-0.315, 5.922, 12.927], [-5.003, 10.843, 12.911], [-7.774, 8.128, 12.924], [-10.604, 5.41, 12.874], [-1.258, 9.723, 12.881], [0.0, 0.0, 9.912], [-0.938, 3.79, 9.912], [-3.751, 1.083, 9.912], [-6.565, -1.624, 9.912], [-9.378, -4.332, 9.912], [-1.876, 7.58, 9.912], [-4.689, 4.873, 9.912], [-7.502, 2.166, 9.912], [-10.316, -0.541, 9.912], [-2.813, 11.37, 9.912], [-5.627, 8.663, 9.912], [-8.44, 5.956, 9.912], [-11.254, 3.249, 9.912], [-1.563, 1.624, 8.465], [-2.501, 5.414, 8.465], [-5.314, 2.707, 8.465], [-8.128, 0.0, 8.465], [-10.941, -2.707, 8.465], [-3.439, 9.205, 8.465], [-6.252, 6.497, 8.465], [-9.066, 3.79, 8.465], [-11.879, 1.083, 8.465], [-4.376, -1.083, 8.465], [-7.19, -3.79, 8.465], [-10.003, 7.58, 8.465], [-0.625, 11.912, 8.465], [-2.188, -0.541, 7.0], [-3.126, 3.249, 7.0], [-5.94, 0.541, 7.0], [-8.753, -2.166, 7.0], [-11.566, -4.873, 7.0], [-4.064, 7.039, 7.0], [-6.877, 4.332, 7.0], [-9.691, 1.624, 7.0], [-0.313, 5.956, 7.0], [-5.002, 10.829, 7.0], [-7.815, 8.122, 7.0], [-10.628, 5.414, 7.0], [-1.25, 9.746, 7.0]]}, "structure_after_dft": {"cell_A": [[-0.0, 14.078, 0.0], [-12.192, -7.039, 0.0], [0.0, 0.0, 31.469]], "symbols": ["Ga", "Ga", "Te", "Te", "Ga", "Ga", "Te", "Te", "Ga", "Ga", "Te", "Te", "Ga", "Ga", "Te", "Te", "Ga", "Ga", "Te", "Te", "Ga", "Ga", "Te", "Te", "Ga", "Ga", "Te", "Te", "Ga", "Ga", "Te", "Te", "Ga", "Ga", "Te", "Te", "Ga", "Ga", "Te", "Te", "Ga", "Ga", "Te", "Te", "Ga", "Ga", "Te", "Te", "Te", "Te", "Te", "Te", "Te", "Te", "Te", "Te", "Te", "Te", "Te", "Te", "Te", "Pt", "Pt", "Pt", "Pt", "Pt", "Pt", "Pt", "Pt", "Pt", "Pt", "Pt", "Pt", "Pt", "Te", "Te", "Te", "Te", "Te", "Te", "Te", "Te", "Te", "Te", "Te", "Te", "Te", "Te", "Te", "Te", "Te", "Te", "Te", "Te", "Te", "Te", "Te", "Te", "Te", "Te", "Pt", "Pt", "Pt", "Pt", "Pt", "Pt", "Pt", "Pt", "Pt", "Pt", "Pt", "Pt", "Pt", "Te", "Te", "Te", "Te", "Te", "Te", "Te", "Te", "Te", "Te", "Te", "Te", "Te"], "positions_A": [[-16.801, 4.827, 23.154], [-16.806, 4.82, 20.727], [-16.804, 7.174, 24.415], [-16.799, 7.164, 19.463], [-12.73, 4.832, 23.182], [-12.729, 4.831, 20.761], [-12.734, 7.189, 24.42], [-12.748, 7.18, 19.507], [-14.775, 8.358, 23.166], [-14.785, 8.358, 20.741], [-14.762, 10.706, 24.422], [-14.776, 10.696, 19.458], [-16.795, 11.873, 23.158], [-16.796, 11.874, 20.73], [-16.799, 14.216, 24.424], [-16.787, 14.211, 19.455], [-10.7, 8.362, 23.158], [-10.702, 8.37, 20.733], [-10.696, 10.712, 24.406], [-10.713, 10.704, 19.441], [-12.735, 11.872, 23.146], [-12.736, 11.871, 20.718], [-12.722, 14.215, 24.416], [-12.717, 14.22, 19.458], [-14.762, 15.378, 23.164], [-14.756, 15.369, 20.738], [-14.771, 17.729, 24.419], [-14.752, 17.72, 19.5], [-6.631, 8.351, 23.149], [-6.628, 8.353, 20.721], [-6.646, 10.698, 24.406], [-6.634, 10.686, 19.438], [-8.667, 11.872, 23.127], [-8.667, 11.872, 20.695], [-8.66, 14.211, 24.403], [-8.657, 14.225, 19.435], [-10.692, 15.388, 23.152], [-10.684, 15.386, 20.724], [-10.688, 17.732, 24.419], [-10.686, 17.754, 19.5], [-6.634, 15.395, 23.144], [-6.636, 15.395, 20.715], [-6.629, 17.732, 24.422], [-6.631, 17.749, 19.455], [-8.655, 18.917, 23.166], [-8.649, 18.925, 20.742], [-8.666, 21.266, 24.417], [-8.674, 21.27, 19.472], [0.016, -0.011, 15.619], [-0.92, 3.78, 15.669], [-3.732, 1.092, 15.657], [-6.562, -1.609, 15.669], [-9.364, -4.343, 15.663], [-1.887, 7.593, 15.664], [-4.688, 4.873, 15.69], [-7.518, 2.16, 15.67], [-10.326, -0.548, 15.67], [-2.808, 11.394, 15.628], [-5.625, 8.678, 15.673], [-8.446, 5.938, 15.654], [-11.274, 3.245, 15.626], [-1.554, 1.628, 14.186], [-2.501, 5.411, 14.223], [-5.317, 2.713, 14.219], [-8.135, 0.001, 14.207], [-10.934, -2.715, 14.204], [-3.442, 9.211, 14.195], [-6.246, 6.498, 14.221], [-9.069, 3.783, 14.188], [-11.89, 1.072, 14.193], [-4.379, -1.066, 14.19], [-7.182, -3.783, 14.206], [-9.988, 7.576, 14.181], [-0.626, 11.913, 14.154], [-2.194, -0.529, 12.769], [-3.132, 3.255, 12.806], [-5.952, 0.557, 12.799], [-8.749, -2.166, 12.796], [-11.553, -4.872, 12.782], [-4.062, 7.034, 12.81], [-6.872, 4.336, 12.806], [-9.699, 1.613, 12.788], [-0.317, 5.939, 12.801], [-5.003, 10.841, 12.789], [-7.792, 8.126, 12.796], [-10.617, 5.412, 12.766], [-1.257, 9.734, 12.774], [0.0, 0.0, 10.068], [-0.938, 3.79, 10.068], [-3.751, 1.083, 10.068], [-6.565, -1.624, 10.068], [-9.378, -4.332, 10.068], [-1.876, 7.58, 10.068], [-4.689, 4.873, 10.068], [-7.502, 2.166, 10.068], [-10.316, -0.541, 10.068], [-2.813, 11.37, 10.068], [-5.627, 8.663, 10.068], [-8.44, 5.956, 10.068], [-11.254, 3.249, 10.068], [-1.563, 1.624, 8.661], [-2.501, 5.414, 8.661], [-5.314, 2.707, 8.661], [-8.128, 0.0, 8.661], [-10.941, -2.707, 8.661], [-3.439, 9.205, 8.661], [-6.252, 6.497, 8.661], [-9.066, 3.79, 8.661], [-11.879, 1.083, 8.661], [-4.376, -1.083, 8.661], [-7.19, -3.79, 8.661], [-10.003, 7.58, 8.661], [-0.625, 11.912, 8.661], [-2.188, -0.541, 7.201], [-3.126, 3.249, 7.201], [-5.94, 0.541, 7.201], [-8.753, -2.166, 7.201], [-11.566, -4.873, 7.201], [-4.064, 7.039, 7.201], [-6.877, 4.332, 7.201], [-9.691, 1.624, 7.201], [-0.313, 5.956, 7.201], [-5.002, 10.829, 7.201], [-7.815, 8.122, 7.201], [-10.628, 5.414, 7.201], [-1.25, 9.746, 7.201]]}}], "notes_on_the_results": {"notes": ["the two cells' spacings differ by over 0.5 Å, so they are bound in unlike ways, and their mean is neither one's"]}, "run_times": ["starting structure from the learned potential PET-MAD, 2 runs (10 to 126 atoms): 22 to 43 s each on 16 vCPUs (AMD EPYC).", "r²SCAN+rVV10 relaxation in our DFT code (10 atoms): 53 s on 16 vCPUs (AMD EPYC).", "r²SCAN+rVV10 single point in our DFT code (10 atoms): 27 s on 16 vCPUs (AMD EPYC).", "r²SCAN+rVV10 single points on the whole and its two parts in our DFT code (10 atoms): 15 s on 16 vCPUs (AMD EPYC).", "r²SCAN+rVV10 relaxation in our DFT code (126 atoms): 3,125 s on 60 vCPUs (Intel Xeon).", "r²SCAN+rVV10 single point in our DFT code (126 atoms): 325 s on 60 vCPUs (AMD EPYC).", "r²SCAN+rVV10 single points on the whole and its two parts in our DFT code (126 atoms): 576 s on 60 vCPUs (Intel Xeon)."]}